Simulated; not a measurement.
{"formula": "Ti2RhIrAs2", "space_group": "Pm", "property": "point defect", "of": {"defect": "N on As's site", "site": ["As", "1b", 0.1239, 0.5, 0.875]}, "method": {"name": "DD-RSH-CAM supercell at one k-point, with the atoms held where r²SCAN left them after a search in PBEsol, and corrected for its size", "program": "Our DFT code for the hybrid's energies, with VASP 6.6.1 for the search and the defect's orbitals, our DFT code for the band gap and the permittivities, and pydefect 0.10.1 for the correction", "known_error": "This sort of defect wasn't checked systematically, but donors' levels deeper than 0.1 eV were 0.4 eV from measured ones on average, and anion vacancies' 0.2 eV. Those checks against measurement, and any on this hybrid's levels in the notes, took its energies from VASP, and weren't repeated with our DFT code's, which are used here."}, "notes": ["Each charge's spin was chosen at a k-point that splits degenerate levels, and in PBEsol unless another came close there, so a higher one may be the true one. An electron that might trap itself beside it wasn't sought. Only the nearest neighbours are listed, so longer bonds may be left out.", "The remaining notes are on the crystal's structure and ground state.", "The gap in r²SCAN is typically 20 to 30% too narrow, by our tests."], "caution": "Some of these results are doubtful; see the notes after them.", "structure": {"cell": {"a": 7.2, "b": 4.158, "c": 13.784, "beta": 100.03}, "sites": [["Ti", "1a", 0, 0, 0], ["Ti", "1a", 0.2481, 0, 0.7498], ["Ti", "1a", 0.4985, 0, 0.5006], ["Ti", "1a", 0.7496, 0, 0.2486], ["Ti", "1b", 0.0017, 0.5, 0.5008], ["Ti", "1b", 0.2491, 0.5, 0.2484], ["Ti", "1b", 0.4999, 0.5, 0.0008], ["Ti", "1b", 0.7517, 0.5, 0.751], ["Rh", "1a", 0.187, 0, 0.5628], ["Rh", "1a", 0.6875, 0, 0.0615], ["Rh", "1a", 0.9373, 0, 0.8132], ["Rh", "1b", 0.1865, 0.5, 0.0616], ["Ir", "1a", 0.4375, 0, 0.3124], ["Ir", "1b", 0.4377, 0.5, 0.813], ["Ir", "1b", 0.688, 0.5, 0.5627], ["Ir", "1b", 0.9373, 0.5, 0.3127], ["As", "1a", 0.1251, 0, 0.3755], ["As", "1a", 0.3745, 0, 0.1239], ["As", "1a", 0.6256, 0, 0.8752], ["As", "1a", 0.8759, 0, 0.6259], ["As", "1b", 0.1239, 0.5, 0.875], ["As", "1b", 0.374, 0.5, 0.625], ["As", "1b", 0.6247, 0.5, 0.375], ["As", "1b", 0.8744, 0.5, 0.1241]], "relaxed_in": "r²SCAN", "starting_structure": "a calculated one from the Open Quantum Materials Database"}, "values": {"host_band_gap_eV": 1.56, "stable_charges": [0, -1, -2, -3, -4], "transition_levels": [{"charges": "0/-1", "above_valence_band_eV": 0.37, "below_conduction_band_eV": 1.19}, {"charges": "-1/-2", "above_valence_band_eV": 0.8, "below_conduction_band_eV": 0.77}, {"charges": "-2/-3", "above_valence_band_eV": 1.01, "below_conduction_band_eV": 0.55}, {"charges": "-3/-4", "above_valence_band_eV": 1.21, "below_conduction_band_eV": 0.35}]}, "ground_state": {"method": "r²SCAN", "program": "our DFT code", "energy_above_hull_meV_per_atom": 0, "magnetic_order": "none"}, "notes_on_the_results": {"notes": ["Charges from +2 to −4 were calculated, in a supercell of 96 atoms whose images lie 11.0 Å apart. There, at one mean-value k-point, away from Γ, VASP relaxed 25 defect structures with PBEsol, and then, with r²SCAN, the best at each charge that the defect held. A relaxation stops, often at its first step in the second functional, once it is predicted to gain under 4 meV more in the first or 8 meV in the second, and that gain is counted. One that runs out of steps may have up to 50 meV left. The size correction (after Kumagai and Oba) uses a static permittivity of 24. Of three sites it is on the one that is lowest at a charge of 0, by 0.01 and 0.28 eV in PBEsol. Its other charges were started only there, and on another site its levels may differ. Of the eight sites that As has, only three were calculated.", "VASP then ran DD-RSH-CAM on six of the defect's structures and on the perfect cell, with the atoms held. Those are the states that were stable in r²SCAN or might become so, and the hybrid hasn't tested any other charge. The valence-band top is the perfect cell's highest level, moved by r²SCAN's step from its k-point to the true top, and the gap of 1.6 eV is DD-RSH-CAM's by our DFT code. These values leave out spin–orbit coupling, which narrows the ground state's gap by 0.10 eV. DD-RSH-CAM's share of exact exchange falls from 100% at short range to 6% at long range, which is the inverse of the crystal's electronic permittivity, and is half way between at 0.3 Å. Where a band edge is made of d levels whose shell isn't full, DD-RSH-CAM's gap can be far too wide: by 1 to 3 eV in the monoxides from MnO to NiO (Liu et al., 2020, J. Phys.: Condens. Matter 32, 015502). In our tests it is 0.7 eV too wide in TiO₂, whose shell is empty, and in LiCoO₂, whose cobalt has no moment, it is 6.5 eV where HSE06 gives 4.2. Our DFT code then ran each of VASP's DD-RSH-CAM supercells again, with its own PAW files, starting from VASP's spins, and sought no other spin. The hybrid's energies and forces, the potentials for its size corrections and the perfect cell's levels are all our DFT code's. VASP's runs give only the shapes and heights of the defect's orbitals, which decide whether a state counts, and the atoms' shares of the spin.", "As the Fermi level rises through the gap, the defect's charge goes from 0 to −1, then −2, then −3, then −4. (0/−1) lies 0.37 eV above the valence-band top and 1.19 eV below the conduction-band bottom. (−1/−2) lies 0.80 eV above the valence-band top and 0.77 eV below the conduction-band bottom. (−2/−3) lies 1.01 eV above the valence-band top and 0.55 eV below the conduction-band bottom. (−3/−4) lies 1.21 eV above the valence-band top and 0.35 eV below the conduction-band bottom. No positive state was found to be stable in the gap (though the crossing (+2/0) lies only 0.11 eV inside the valence band).", "Counting from the valence-band top, the study from r²SCAN's energies, in HSE06's gap of 1.7 eV, has (0/−1) at 0.93 eV; (−1/−2) at 1.02 eV; (−2/−3) at 1.13 eV; (−3/−4) at 1.28 eV. That puts (0/−1) 0.79 eV, (−1/−2) 0.71 eV, (−2/−3) 0.60 eV and (−3/−4) 0.44 eV below HSE06's conduction-band bottom.", "At a charge of 0, it has 3 Rh at 2.45 to 2.50 Å, 1 Ir at 2.50 Å and 6 Ti at 2.84 to 2.91 Å, where As had 3 Rh at 2.54 Å, 1 Ir at 2.55 Å and 6 Ti at 2.92 to 2.95 Å. At a charge of −1, with one unpaired electron and 73% of the atoms' spin on four Ti and one N, it has 3 Ti at 2.00 to 2.95 Å, 2 Rh at 2.15 to 2.69 Å and 1 Ir at 2.71 Å, where As had 3 Rh at 2.54 Å, 1 Ir at 2.55 Å and 6 Ti at 2.92 to 2.95 Å (of which 3 Ti are now 3.56 to 4.00 Å away and 1 Rh is now 3.87 Å away), and lies 1.3 Å off the site. At a charge of −2, with two unpaired electrons and 50% of the atoms' spin on three Ti, it has 3 Ti at 1.95 to 2.87 Å and 1 Rh at 2.13 Å, where As had 3 Rh at 2.54 Å, 1 Ir at 2.55 Å and 6 Ti at 2.92 to 2.95 Å (of which 3 Ti are now 3.58 to 4.05 Å away, 2 Rh are now 2.81 to 3.91 Å away and 1 Ir is now 2.82 Å away), and lies 1.4 Å off the site. At a charge of −3, with one unpaired electron and 31% of the atoms' spin on one Ti, it has 3 Ti at 1.93 to 2.87 Å and 1 Rh at 2.12 Å, where As had 3 Rh at 2.54 Å, 1 Ir at 2.55 Å and 6 Ti at 2.92 to 2.95 Å (of which 3 Ti are now 3.63 to 4.08 Å away, 2 Rh are now 2.80 to 3.97 Å away and 1 Ir is now 2.89 Å away), and lies 1.5 Å off the site. At a charge of −4, it has 3 Ti at 1.90 to 2.70 Å and 2 Rh at 2.15 to 2.67 Å, where As had 3 Rh at 2.54 Å, 1 Ir at 2.55 Å and 6 Ti at 2.92 to 2.95 Å (of which 3 Ti are now 3.62 to 4.08 Å away, 1 Rh is now 3.97 Å away and 1 Ir is now 3.05 Å away), and lies 1.5 Å off the site.", "The charges −2 and −3 are stable by 0.10 eV at most, which is within this method's error, so they may not all be stable."]}, "run_times": {"this_property": ["Our DFT code, r²SCAN DFPT permittivity and Born charges with their ground state (24 atoms, 70 k-points, further k-points of its own for the field's response): 2.3 min on 16 vCPUs (AMD EPYC).", "Our DFT code, RPA@r²SCAN dielectric matrix at one q-point with its ground state (24 atoms, 2 k-points, 1,695 empty bands, 150 eV screening cutoff): 70 s on 16 vCPUs (AMD EPYC).", "Our DFT code, DD-RSH-CAM single point (24 atoms, 40 k-points): 7.7 min on 32 vCPUs (Intel Xeon).", "Our DFT code, DD-RSH-CAM's screened stand-in single point with band energies (24 atoms, 40 k-points, bands at 4 k-points): 9.5 min on 32 vCPUs (Intel Xeon).", "Our DFT code, r²SCAN single point (24 atoms, 30 k-points): 29 s on 4 vCPUs (AMD EPYC).", "Our DFT code, HSE06 single point with band energies (24 atoms, 40 k-points, bands at 4 k-points): 4.5 min on 32 vCPUs (AMD EPYC).", "Our DFT code, r²SCAN single point with band energies (24 atoms, 48 k-points, bands at 4 k-points): 16 s on 16 vCPUs (AMD EPYC).", "Our DFT code, r²SCAN DFPT Γ-point phonons, permittivity and Born charges with their ground state (24 atoms, 70 k-points, further k-points of its own for the field's response): 5.5 min on 16 vCPUs (AMD EPYC).", "pydefect, finite-size charge corrections, 30 runs: 2 to 4 s each on 4 vCPUs, summing to 86 s.", "pydefect, finite-size charge corrections, 5 runs: 2 to 4 s each on 16 vCPUs (AMD EPYC), summing to 13 s.", "Our DFT code, DD-RSH-CAM single point of a supercell, 4 runs (96 atoms, 1 k-point): 8.3 to 28 min each on 4 vCPUs (Intel Xeon), summing to 59 min.", "Our DFT code, DD-RSH-CAM single point of a supercell, 3 runs (96 atoms, 1 k-point, spin-polarised): 18 to 24 min each on 16 vCPUs (Intel Xeon), summing to 61 min.", "Its runs, timed or not, include those on the perfect crystal, and the semilocal search for the defect's structures."]}}